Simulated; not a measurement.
{"material": "amorphous Hf₆₉La₂₆Zr₅ oxynitride with 7% N", "family": "amorphous high-κ oxides", "design": {"base": "Hf", "second": "La", "second_percent": 26, "third": "Zr", "third_percent": 5, "fourth": null, "fourth_percent": 0, "nitrogen": 7}, "nominal_atomic_percent": {"Hf": 24.58, "La": 9.26, "N": 4.51, "O": 59.87, "Zr": 1.78}, "method": "One cell of this glass, which learned potentials quenched from the melt and DFT then relaxed. One cell's values scatter about the glass's. Springs kept the hot anions from pairing. So fast a quench leaves more disorder than a real glass has, and the composition may really crystallise or unmix. VASP then calculated the cells in r²SCAN+rVV10 at one k-point, without spin. A cell counts as relaxed if no force is over 0.15 eV/Å. A learned potential proposes how the ions follow a strain or a field, and directions in which it slides are pinned. That can leave one cell's modulus a fifth too high. The moduli are Voigt's averages, an upper bound. Neighbours are counted within 1.32 times the cation's usual distance to its three nearest anions, and their means are over the cations. The mean bond length averages each kind of bond's median. The formation energy is from the elements' crystals and molecules, whose runs had their own cutoff and k-meshes, with no correction. The electrons' responses are plain r²SCAN's. The spectrum is of independent electrons on a finer mesh, with the empty bands raised by HSE06's shift. Tauc's line is fitted where α is 30,000 to 200,000 per cm, and no gap is given where it ends well below the cells' lowest transitions. The index is at 633 nm, from ε∞ in a finite field, with that spectrum's dispersion.", "check_against_measurements": {"summary": "Against measurements on dense films and bulk glasses of oxides and oxynitrides, this method's mean error, and its root-mean-square error in a change, were: density 1% low and 5% (45 cases); Young's modulus 18% low and 21% (29 cases); index 1% high and 3% (34 cases); dielectric constant κ 3% low and 37% (76 cases); Tauc gap 13% low and 23% (31 cases, and 1 with no value). Over amorphous materials of all sorts, they were 1% high and 2% for 50 bond lengths, and 1% high and 13% for 53 coordination numbers. No formation energy or thermal conductivity was compared.", "properties": {"density": {"bar": "met", "least_change_taken_as_resolved": "12%"}, "Young's modulus": {"bar": "missed, with an error in a change of 21% (23% among films), against a bar of 11% and 64% for predicting no change", "least_change_taken_as_resolved": "26%"}, "refractive index": {"bar": "missed, with an error in a change of 4.1% among films, against a bar of 3.5% and 19% for predicting no change", "least_change_taken_as_resolved": "7%"}, "dielectric constant κ": {"bar": "missed, with an error in a change of 37% (45% among films), against a bar of 15% and 90% for predicting no change", "least_change_taken_as_resolved": "57%"}, "Tauc gap": {"bar": "missed, with an error in a change of 23%, against a bar of 9% and 39% for predicting no change", "least_change_taken_as_resolved": "26%"}, "mean bond length": {"bar": "missed, with an error in a change of 2.7% among films, against a bar of 2% and 22% for predicting no change", "least_change_taken_as_resolved": "4%"}, "mean coordination number": {"bar": "missed, with an error in a change of 13% (15% among films), against a bar of 10% and 69% for predicting no change", "least_change_taken_as_resolved": "17%"}}}, "atoms_in_the_cell": {"Hf": 24, "La": 10, "N": 4, "O": 61, "Zr": 2}, "density_g_per_cm3": 8.086, "youngs_modulus_gpa": 97.764, "mean_coordination": 6.361, "mean_bond_length_angstrom": 2.236, "formation_energy_ev_per_atom": -3.58, "static_dielectric_constant": 22.167, "refractive_index": 2.106, "tauc_gap_ev": 4.432, "bulk_modulus_gpa": 97.468, "shear_modulus_gpa": 36.675, "electronic_dielectric_constant": 4.285, "hse06_gap_between_levels_at_gamma_ev": 4.467, "failures": [], "structure_from_the_learned_potential": {"cubic_cell_side_angstrom": 11.259, "positions_angstrom": {"Hf": [[4.144, 5.084, 0.401], [4.731, 9.098, 9.592], [3.599, 3.966, 8.636], [9.742, 5.075, 9.574], [4.581, 2.099, 4.375], [6.655, 7.421, 0.498], [2.023, 4.18, 2.84], [6.094, 1.081, 7.697], [11.223, 1.898, 6.144], [1.478, 9.609, 5.705], [1.775, 0.864, 3.259], [0.584, 2.699, 9.221], [1.927, 7.425, 2.765], [8.777, 2.247, 8.413], [7.012, 7.978, 4.146], [6.427, 5.367, 9.267], [6.426, 4.383, 3.279], [5.182, 9.855, 6.07], [10.188, 7.908, 6.448], [10.149, 3.318, 3.374], [10.679, 10.567, 8.766], [3.776, 1.538, 0.214], [7.429, 8.586, 7.743], [9.428, 8.363, 10.232]], "La": [[4.659, 9.884, 2.402], [1.384, 6.814, 9.127], [10.42, 1.126, 0.865], [9.787, 6.391, 1.82], [7.743, 0.7, 4.538], [2.793, 0.38, 8.263], [4.366, 5.993, 5.707], [7.32, 10.919, 0.135], [1.661, 9.823, 0.236], [8.357, 5.127, 6.244]], "N": [[2.127, 5.804, 4.285], [9.471, 8.954, 8.124], [4.783, 4.149, 4.366], [0.126, 8.049, 2.074]], "O": [[2.909, 8.501, 9.64], [3.004, 5.383, 10.009], [2.614, 2.61, 4.033], [7.944, 5.945, 10.653], [5.293, 6.74, 10.4], [2.306, 8.914, 4.053], [6.69, 6.004, 4.595], [0.366, 10.868, 2.34], [1.073, 0.387, 5.156], [0.28, 3.621, 5.088], [3.038, 8.513, 1.499], [0.07, 4.858, 2.59], [3.27, 10.193, 6.37], [7.053, 10.445, 6.844], [7.367, 1.116, 9.329], [8.451, 4.28, 3.926], [4.485, 2.212, 7.968], [10.425, 6.628, 10.734], [10.135, 6.204, 8.005], [10.018, 0.813, 7.547], [9.916, 2.746, 10.106], [7.262, 6.545, 7.877], [8.477, 8.301, 0.748], [2.659, 5.777, 1.643], [0.455, 4.601, 9.724], [10.394, 3.338, 7.575], [5.43, 0.752, 0.937], [5.32, 8.447, 7.687], [5.058, 8.137, 5.035], [3.729, 0.366, 3.623], [7.585, 2.189, 6.755], [6.128, 7.901, 2.357], [2.348, 5.106, 7.307], [5.111, 4.96, 7.736], [1.003, 7.645, 6.57], [2.487, 0.625, 1.322], [9.19, 2.659, 1.808], [0.549, 0.695, 9.911], [8.191, 7.917, 5.914], [6.436, 10.017, 4.219], [5.593, 9.248, 0.213], [8.847, 10.882, 2.295], [6.354, 2.246, 3.409], [8.032, 4.155, 8.668], [10.686, 9.359, 5.065], [9.485, 10.51, 10.548], [0.953, 10.257, 7.596], [0.155, 8.926, 9.973], [10.284, 6.153, 5.383], [7.291, 8.723, 9.768], [3.525, 10.98, 10.413], [5.359, 0.83, 5.756], [5.028, 10.783, 8.413], [3.485, 3.357, 1.322], [2.586, 2.521, 9.899], [9.852, 1.7, 4.623], [0.655, 2.397, 2.438], [5.934, 5.362, 1.512], [1.492, 2.22, 7.472], [8.85, 7.961, 3.316], [5.128, 3.927, 10.203]], "Zr": [[10.211, 9.483, 3.024], [0.922, 5.442, 5.808]]}}, "structure_relaxed_by_dft": {"cubic_cell_side_angstrom": 11.225, "positions_angstrom": {"Hf": [[4.159, 5.051, 0.407], [4.707, 9.091, 9.588], [3.579, 3.936, 8.619], [9.72, 5.038, 9.564], [4.577, 2.087, 4.314], [6.642, 7.403, 0.472], [2.22, 4.17, 2.973], [6.059, 1.071, 7.675], [11.189, 1.904, 6.11], [1.44, 9.581, 5.658], [1.773, 0.851, 3.25], [0.585, 2.667, 9.189], [1.885, 7.367, 2.757], [8.735, 2.231, 8.4], [6.963, 7.925, 4.152], [6.395, 5.331, 9.223], [6.415, 4.413, 3.199], [5.134, 9.83, 6.055], [10.133, 7.906, 6.428], [10.214, 3.389, 3.36], [10.609, 10.518, 8.743], [3.775, 1.51, 0.226], [7.371, 8.546, 7.726], [9.39, 8.275, 10.21]], "La": [[4.595, 9.754, 2.43], [1.364, 6.784, 9.129], [10.417, 1.161, 0.875], [9.749, 6.305, 1.863], [7.742, 0.675, 4.604], [2.753, 0.353, 8.24], [4.346, 5.952, 5.664], [7.31, 10.885, 0.202], [1.631, 9.779, 0.224], [8.332, 5.084, 6.227]], "N": [[2.164, 5.855, 4.358], [9.403, 8.918, 8.11], [4.58, 4.191, 4.025], [0.103, 8.03, 2.039]], "O": [[2.888, 8.484, 9.588], [2.995, 5.339, 10.019], [2.58, 2.531, 4.188], [7.949, 6.021, 10.545], [5.263, 6.704, 10.36], [2.294, 8.925, 3.978], [6.603, 5.922, 4.617], [0.333, 10.846, 2.36], [1.019, 0.372, 5.13], [0.304, 3.643, 5.104], [2.983, 8.441, 1.452], [0.225, 4.935, 2.647], [3.226, 10.218, 6.286], [7.027, 10.429, 6.819], [7.322, 1.098, 9.308], [8.528, 4.462, 3.767], [4.436, 2.178, 7.93], [10.419, 6.555, 10.755], [10.09, 6.219, 8.025], [9.984, 0.816, 7.515], [9.893, 2.724, 10.069], [7.197, 6.502, 7.807], [8.453, 8.306, 0.774], [2.796, 5.764, 1.733], [0.474, 4.567, 9.675], [10.339, 3.334, 7.547], [5.422, 0.762, 1.005], [5.271, 8.416, 7.643], [4.993, 8.113, 4.995], [3.771, 0.401, 3.544], [7.545, 2.221, 6.743], [6.107, 7.812, 2.358], [2.346, 5.097, 7.318], [5.1, 4.887, 7.685], [0.985, 7.642, 6.544], [2.447, 0.595, 1.298], [9.303, 2.823, 1.717], [0.562, 0.657, 9.878], [8.138, 7.889, 5.9], [6.43, 9.954, 4.209], [5.566, 9.215, 0.253], [8.786, 10.908, 2.271], [6.451, 2.341, 3.523], [8.004, 4.138, 8.675], [10.612, 9.337, 5.011], [9.466, 10.457, 10.529], [0.91, 10.197, 7.553], [0.133, 8.85, 9.926], [10.238, 6.138, 5.412], [7.218, 8.673, 9.751], [3.599, 10.912, 10.388], [5.351, 0.841, 5.717], [4.97, 10.726, 8.309], [3.51, 3.303, 1.329], [2.577, 2.477, 9.881], [9.799, 1.784, 4.603], [0.721, 2.417, 2.475], [6.021, 5.336, 1.415], [1.496, 2.217, 7.44], [8.798, 7.905, 3.325], [5.122, 3.887, 10.157]], "Zr": [[10.13, 9.441, 2.968], [0.921, 5.461, 5.84]]}}, "run_times": ["melt and quench on the learned potential PET-MAD-S 1.6 (with VASP's single points, to correct its pressure), 6 runs (101 atoms): 7,143 to 11,979 s each on 4 vCPUs (AMD EPYC).", "r²SCAN+rVV10 relaxation in VASP, 6 runs (101 atoms): 568 to 5,389 s each on 16 vCPUs (AMD EPYC, Intel Xeon).", "r²SCAN response to a field in VASP, 4 runs (101 atoms): 2,280 to 4,206 s each on 16 vCPUs (AMD EPYC).", "r²SCAN+rVV10 force constants in VASP, 4 runs (101 atoms): 555 to 1,772 s each on 16 vCPUs (AMD EPYC, Intel Xeon).", "r²SCAN+rVV10 elastic constants in VASP, 6 runs (101 atoms): 830 to 2,378 s each on 16 vCPUs (AMD EPYC, Intel Xeon).", "HSE06 levels in VASP, 4 runs (101 atoms): 349 to 986 s each on 16 vCPUs (AMD EPYC, Intel Xeon).", "r²SCAN optical spectrum in VASP, 4 runs (101 atoms): 990 to 1,593 s each on 16 vCPUs (AMD EPYC)."]}